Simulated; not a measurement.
{"formula": "CaMg6Ag4", "space_group": "P-6m2", "property": "relaxed structure and formation energy", "method": {"name": "r²SCAN", "program": "dft", "known_error": "On alloys and other crystals with few anions or none in our tests, it missed measured formation enthalpies by 0.05 eV per atom and volumes by 1.5% on average. Its competing phases and elements may have used any of our builds. Put on one zero, their energies agreed within 0.13 meV per atom in nine of ten, but about one magnetic run in fifty ended in another state."}, "notes": ["A learned potential took the relaxation's first steps, and DFT finished it. No distortion of lower symmetry was looked for, except any that an order of spins or orbitals brings, so the crystal may be unstable against one.", "The hull is built from a list of measured and predicted phases of these elements, in the same method. Most of those were relaxed by a learned potential and then loosely by DFT, which in a few left the potential's cell as it was.", "In our tests the cohesive energies of 22 transition metals missed by 0.4 eV per atom on average, and a compound carries its elements' errors in proportion.", "The states at the Fermi level are averaged over about 0.1 eV.", "A label such as Mg1 counts that element's sites, in the structure's order.", "The formation energy is relative to fcc Ca, hcp Mg and fcc Ag.", "Our list of phases has no other structure of this formula, so none was compared."], "structure": {"cell": {"a": 7.852, "c": 4.433}, "sites": [["Ca", "1a", 0, 0, 0], ["Mg", "3j", 0.5329, 0.4671, 0], ["Mg", "3k", 0.2003, 0.7997, 0.5], ["Ag", "1c", "1/3", "2/3", 0], ["Ag", "3k", 0.7938, 0.2062, 0.5]], "relaxed_in": "r²SCAN", "before_relaxation": {"source": "a calculated one from the Alexandria database", "space_group": "P-6m2", "cell": {"a": 7.966, "c": 4.404}, "sites": [["Ca", "1a", 0, 0, 0], ["Mg", "3j", 0.5328, 0.4672, 0], ["Mg", "3k", 0.2003, 0.7997, 0.5], ["Ag", "1c", "1/3", "2/3", 0], ["Ag", "3k", 0.7964, 0.2036, 0.5]]}}, "values": {"formation_energy_eV_per_atom": -0.155, "energy_above_hull_meV_per_atom": 43, "cohesive_energy_eV_per_atom": 2.32, "band_gap_eV": 0.0, "states_at_fermi_level_per_eV_per_atom": 0.43, "unenhanced_sommerfeld_coefficient_mJ_per_K2_per_mol_of_atoms": 1.01, "density_g_per_cm3": 4.33, "volume_Å3_per_atom": 21.52, "magnetic_order": "none", "dimensions_of_bonding": 3, "is_polar": false, "nearest_neighbours_Å": {"Mg–Ag": 2.71, "Ca–Mg": 3.51}, "neighbours": {"Ca": "12 Mg (6 at 3.51 and 6 at 3.95 Å) and 6 Ag at 3.57 Å", "Mg1": "5 Ag (1 at 2.71 and 4 at 2.84 Å), 6 Mg (2 at 3.15 and 4 at 3.26 Å) and 2 Ca at 3.95 Å", "Mg2": "4 Ag (2 at 2.76 and 2 at 2.86 Å), 6 Mg (2 at 3.13 and 4 at 3.26 Å) and 2 Ca at 3.51 Å", "Ag1": "9 Mg (3 at 2.71 and 6 at 2.86 Å) [tricapped trigonal prism]", "Ag2": "6 Mg (2 at 2.76 and 4 at 2.84 Å), 2 Ag at 3.00 Å and 2 Ca at 3.57 Å"}, "lowest_mixture_of_other_formulas": [{"formula": "Mg2Ag", "space_group": "Fd-3m", "share_of_atoms": 0.545, "formation_energy_eV_per_atom": -0.16, "structure_is_from": "Alexandria"}, {"formula": "CaMgAg", "space_group": "Pnma", "share_of_atoms": 0.273, "formation_energy_eV_per_atom": -0.267, "structure_is_from": "OQMD"}, {"formula": "MgAg", "space_group": "Pm-3m", "share_of_atoms": 0.182, "formation_energy_eV_per_atom": -0.211, "structure_is_from": "the Materials Project"}], "energy_above_that_mixture_meV_per_atom": 43}, "notes_on_the_results": {"notes": ["No lower state came from starting with parallel spins."]}, "run_times": {"relaxation_and_ground_state": ["The learned potential PET-MAD, first guess at the structure, which DFT may not use (11 atoms): 14 s on 4 vCPUs (AMD EPYC).", "r²SCAN single point, 5 runs (11 atoms): from 13 s (200 k-points, light settings) to 28 s (539 k-points) on 4 vCPUs (AMD EPYC), summing to 1.9 min.", "r²SCAN relaxation, 2 runs (11 atoms): 15 s (225 k-points, 7 steps) and 15 s (539 k-points, 5 steps) on 16 vCPUs (AMD EPYC).", "r²SCAN single point with band energies (11 atoms, 225 k-points, bands at 116 k-points): 21 s on 16 vCPUs (AMD EPYC).", "Together these used 22 vCPU-minutes."]}}